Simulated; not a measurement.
{"title": "Co-reactant's ligand exchange, on hydroxylated α-Al₂O₃(0001), with 15.3 bridging OH per nm²: first AlMe₂(OiPr) monomer binds at O–H and loses Me as CH₄; then the grafted group loses Me as CH₄ to another O–H; and in this step H₂O replaces the grafted group's OiPr with OH, releasing iPrOH", "sort": "co-reactant's ligand exchange", "process": "Steps of this sort occur in a co-reactant's half-cycle of atomic layer deposition. These molecules and this surface are one of many combinations that were calculated for comparison, and need not be a working process.", "equation": "(O)₂Al(OiPr)* + H₂O → (O)₂Al(OH)* + iPrOH", "notation": "A star marks what is bound to the surface. The atoms before a grafted atom count the surface's hydrogens that its ligands have taken, and it may be bonded to more. Me is methyl and OiPr is isopropoxo.", "surface": "hydroxylated α-Al₂O₃(0001), with 15.3 bridging OH per nm², carrying the product of O–H* + AlMe₂(OiPr) → O–AlMe(OiPr)* + CH₄, and then of O–H* + O–AlMe(OiPr)* → (O)₂Al(OiPr)* + CH₄. Its Al atom is bonded to two O and one OH of the face's own", "molecules": ["AlMe₂(OiPr), isopropoxodimethylaluminium (DMAI)", "H₂O, water", "iPrOH, isopropanol"], "series": [{"series": "on several surfaces: first AlMe₂(OiPr) monomer binds at X–H and loses Me as CH₄; then the grafted group loses Me as CH₄ to another X–H; and in this step H₂O replaces the grafted group's OiPr with OH, releasing iPrOH", "what_changes": "the surface", "here": "hydroxylated α-Al₂O₃(0001), with 15.3 bridging OH per nm²"}], "method": {"slab": "The slab was cut from the bulk crystal, with 4 Al–O₃–Al layers, of which the lowest is held. Each outer Al was replaced by three H. Its back is bare and relaxed. The cell has r²SCAN+rVV10's own lattice constants. For this record DFT relaxed all but the 35 held atoms of the slab's 164 (Al₅₀C₃H₂₆O₈₅), in a periodic cell of 12.58 by 12.58 Å at 120° (1.37 nm²) that is 25 Å high.", "dft": "Plane-wave PAW DFT in our DFT code, with a cutoff of 540 eV (around which the plane waves fade out), the Γ point alone, Gaussian smearing of 0.01 eV and a dipole correction. Each gas is one molecule in a box, at the same cutoff. Structures were converged on r²SCAN+rVV10's own forces, to 0.03 eV/Å unless a doubt says otherwise, by our optimiser, in which a learned potential only chooses the next point. Each energy is then a single point with a search for lower electronic states, magnetic ones included. The values in HSE06-D3(BJ), rev-vdW-DF2, RPBE and ωB97M-V are such single points on r²SCAN+rVV10's structures, and not those methods' own minima or saddles. RPBE has no dispersion term, so can put a state that dispersion binds, as it does a large adsorbed molecule, far too high.", "search": "Paths were searched with the potential PET-MAD (PET-MAD-S 1.6, learned from r²SCAN without spin), with D3(BJ) added. From 4 choices of reacting atoms it relaxed 214 poses with the bonds half made, tried to climb from 32 of them to saddles, and drove the bonds from 20 other starts, and found 21 paths, repeats included. The choices were of these sorts: at the grafted Al, with the molecule's hydrogen going straight to the OiPr; at the grafted Al, with the molecule's proton passed on by an OH bonded to two Al; at the grafted Al, with the molecule's proton passed on by an OH bonded to three Al. A second learned potential made 175 further searches for saddles and relaxed 200 poses of the adsorbed gas. The path that is given began as the second potential's proposal. 7 of the lowest paths were then tried in DFT. The record gives one that runs downhill from the gas if there is one, and otherwise the lowest, preferring those without side reactions. Each saddle has a negative curvature in DFT, and was followed down on both sides. A lower path, or another reaction altogether, may exist. Any barrier between the gas and the path's start wasn't searched for in DFT.", "zero_point_terms": "They are harmonic, from the vibrations of 19 atoms at and around the reacting bonds, with all the others held. Each is for r²SCAN+rVV10's own states, and needn't suit a method whose value is between others.", "warnings": "The optimiser's points go through the program's interface for dynamics, which can warn of a trajectory's energy whenever the search jumps to an unrelated structure. A real change of electronic state at a given structure shows against its single point, and is then listed as a doubt."}, "known_errors": ["This sort of step missed our check against measurements. Against 4 measured apparent activation energies, of silanes with silica's OH and of water with Al–CH₃, with zero-point terms added, r²SCAN+rVV10 was off by 0.27 eV on average (31% of their mean size), and too low in 2. On the same structures the error was 0.26 eV (30%) in HSE06-D3(BJ), 0.28 eV (33%) in rev-vdW-DF2, 0.48 eV (56%) in RPBE. Of 5 differences over 0.3 eV between those cases, r²SCAN+rVV10 had the right sign in 3, and was off by 0.45 eV (55%) on average. One reference was measured in supercritical CO₂, and one is our slope through two measured rates. No barrier of a metal precursor, or on a nitride, was checked. As a rough test of energies, one molecule's ligand exchanges in r²SCAN+rVV10 released this share of a whole cycle's measured heat, which includes the film's condensation: 72% for Al₂O₃.", "In 97 random steps of this kind, searched with one potential, a second search with twice the tries found a path more than 0.1 eV lower, or one with no barrier, in 16, where barriers averaged 0.9 eV. Three slower ones hadn't ended, and neither search can find a mechanism that wasn't among its routes.", "On our structures, mostly of non-metals, VASP's single points repeated 133 of r²SCAN+rVV10's barriers to 0.008 eV on average (1% of their mean size), and 159 reaction energies to 0.012 eV (1%). A finer k-mesh moved such values by under 0.01 eV on average (under 1%), and by 0.17 eV at most.", "Energies are electronic ones, extrapolated to no smearing, with no zero-point, thermal or entropy terms and no spin–orbit coupling. They hold for this slab and coverage, and the slab's size wasn't varied for this case."], "reacting_bonds": {"site_and_mechanism": "at the grafted Al, with the molecule's hydrogen going straight to the OiPr", "bonds_to_form": ["H166–O157", "Al153–O165"], "bonds_to_break": ["O165–H166"], "bonds_free_to_break_or_stay": ["Al153–O157"]}, "outcome": "One saddle was found on the path. The path's largest rise is from the adsorbed complex to the products apart.", "values": [{"quantity": "barrier", "definition": "The energy of the saddle less that of the adsorbed complex. The path itself starts 0.06 eV above the latter, and no barrier between those two was calculated.", "eV": {"r²SCAN+rVV10": 0.81, "HSE06-D3(BJ)": 0.87, "rev-vdW-DF2": 0.77, "RPBE": 0.82, "ωB97M-V": 0.89}, "agreement": "The slab's 4 methods with dispersion span 0.12 eV, or 15% of r²SCAN+rVV10's value.", "zero_point_term_to_add_eV": {"r²SCAN+rVV10": -0.1}}, {"quantity": "saddle's energy from the gas", "definition": "The energy of the saddle less that of the reactants apart. It's negative where the saddle lies below the gas's level.", "eV": {"r²SCAN+rVV10": 0.02, "HSE06-D3(BJ)": 0.14, "rev-vdW-DF2": 0.06, "RPBE": 0.55, "ωB97M-V": 0.15}, "agreement": "The slab's 4 methods with dispersion agree on the sign, and span 0.13 eV.", "zero_point_term_to_add_eV": {"r²SCAN+rVV10": 0.02}}, {"quantity": "reverse barrier", "definition": "The energy of the saddle less that of the path's end.", "eV": {"r²SCAN+rVV10": 0.08, "HSE06-D3(BJ)": 0.08, "rev-vdW-DF2": 0.06, "RPBE": 0.04, "ωB97M-V": 0.15}, "agreement": "The slab's 4 methods with dispersion span 0.09 eV.", "zero_point_term_to_add_eV": {"r²SCAN+rVV10": -0.1}}, {"quantity": "largest rise", "definition": "Each method's own largest rise from one state to a later one, between the reactants and the products, among the states that it calculated. In r²SCAN+rVV10 it's from the adsorbed complex to the products apart.", "eV": {"r²SCAN+rVV10": 0.92, "HSE06-D3(BJ)": 0.93, "rev-vdW-DF2": 0.83, "RPBE": 0.82, "ωB97M-V": 0.91}, "agreement": "The slab's 4 methods with dispersion span 0.10 eV, or 11% of r²SCAN+rVV10's value.", "zero_point_term_to_add_eV": {"r²SCAN+rVV10": -0.08}}, {"quantity": "adsorption energy", "definition": "The energy of the adsorbed complex less that of the reactants apart. It's negative where the gas binds, before it reacts. Only places near the reacting sites were searched.", "eV": {"r²SCAN+rVV10": -0.79, "HSE06-D3(BJ)": -0.73, "rev-vdW-DF2": -0.71, "RPBE": -0.27, "ωB97M-V": -0.74}, "agreement": "The slab's 4 methods with dispersion agree on the sign, and span 0.08 eV, or 10% of r²SCAN+rVV10's value. RPBE, without dispersion, has the same sign as r²SCAN+rVV10.", "zero_point_term_to_add_eV": {"r²SCAN+rVV10": 0.12}}, {"quantity": "reaction energy", "definition": "The energy of the products apart less that of the reactants apart. It's negative where the step releases energy. The surface after was relaxed from this path's end, and may not be in its lowest form.", "eV": {"r²SCAN+rVV10": 0.13, "HSE06-D3(BJ)": 0.2, "rev-vdW-DF2": 0.12, "RPBE": -0.17, "ωB97M-V": 0.17}, "agreement": "The slab's 4 methods with dispersion agree on the sign, and span 0.08 eV, or 62% of r²SCAN+rVV10's value. RPBE, without dispersion, has the opposite sign to r²SCAN+rVV10.", "zero_point_term_to_add_eV": {"r²SCAN+rVV10": 0.04}}, {"quantity": "reaction energy before anything leaves", "definition": "The energy of the path's end less that of the reactants apart.", "eV": {"r²SCAN+rVV10": -0.06, "HSE06-D3(BJ)": 0.05, "rev-vdW-DF2": -0.01, "RPBE": 0.51, "ωB97M-V": 0.0}, "agreement": "The slab's 4 methods with dispersion disagree on the sign, and span 0.11 eV. RPBE, without dispersion, has the opposite sign to r²SCAN+rVV10.", "zero_point_term_to_add_eV": {"r²SCAN+rVV10": 0.12}}, {"quantity": "desorption energy of what leaves", "definition": "The energy of the products apart less that of the path's end. It includes the surface's relaxation afterwards, and no barrier to it was searched for.", "eV": {"r²SCAN+rVV10": 0.2, "HSE06-D3(BJ)": 0.14, "rev-vdW-DF2": 0.13, "RPBE": -0.68, "ωB97M-V": 0.18}, "agreement": "The slab's 4 methods with dispersion agree on the sign, and span 0.07 eV, or 35% of r²SCAN+rVV10's value. RPBE, without dispersion, has the opposite sign to r²SCAN+rVV10.", "zero_point_term_to_add_eV": {"r²SCAN+rVV10": -0.08}}], "rate_constants": {"about": "log₁₀ of rates in s⁻¹ over one saddle at one site, by harmonic transition-state theory. Each takes its method's energies, and r²SCAN+rVV10's quantum vibrations of the atoms that the zero-point terms cover, with those under 50 cm⁻¹ raised to that. The spread is that of the methods with dispersion. It isn't the whole error, since tunnelling, other paths, anharmonic motion and the other atoms' entropy are left out. None is given where a barrier is too low for the theory, or from a molecule that the method binds by under 3kT. They haven't been checked against measurements, and aren't rates of growth or etching.", "tables": [{"of": "From the gas over the saddle. It's for a free site and an ideal gas at 1 Torr, and holds while adsorbed molecules mostly desorb again. None is given where they would mostly fill the site. The products lie above this saddle, so the whole step can be far slower.", "rates": [{"celsius": 100, "log10_per_second": {"r²SCAN+rVV10": 1.6, "HSE06-D3(BJ)": 0.0, "rev-vdW-DF2": 1.1, "RPBE": -5.6, "ωB97M-V": -0.1}, "spread_in_decades": 1.7}, {"celsius": 200, "log10_per_second": {"r²SCAN+rVV10": 1.6, "HSE06-D3(BJ)": 0.4, "rev-vdW-DF2": 1.2, "RPBE": -4.0, "ωB97M-V": 0.3}, "spread_in_decades": 1.3}, {"celsius": 300, "log10_per_second": {"r²SCAN+rVV10": 1.7, "HSE06-D3(BJ)": 0.6, "rev-vdW-DF2": 1.3, "RPBE": -3.0, "ωB97M-V": 0.5}, "spread_in_decades": 1.2}, {"celsius": 400, "log10_per_second": {"r²SCAN+rVV10": 1.7, "HSE06-D3(BJ)": 0.8, "rev-vdW-DF2": 1.4, "RPBE": -2.3, "ωB97M-V": 0.8}, "spread_in_decades": 0.9}]}, {"of": "From the adsorbed complex over the saddle. The molecule can desorb instead, so this doesn't rank gases by how readily they react. The products lie above this saddle, so the whole step can be far slower.", "rates": [{"celsius": 100, "log10_per_second": {"r²SCAN+rVV10": 2.9, "HSE06-D3(BJ)": 2.1, "rev-vdW-DF2": 3.4, "RPBE": 2.7, "ωB97M-V": 1.8}, "spread_in_decades": 1.6}, {"celsius": 200, "log10_per_second": {"r²SCAN+rVV10": 4.9, "HSE06-D3(BJ)": 4.3, "rev-vdW-DF2": 5.3, "RPBE": 4.8, "ωB97M-V": 4.1}, "spread_in_decades": 1.2}, {"celsius": 300, "log10_per_second": {"r²SCAN+rVV10": 6.3, "HSE06-D3(BJ)": 5.7, "rev-vdW-DF2": 6.6, "RPBE": 6.2, "ωB97M-V": 5.6}, "spread_in_decades": 1.0}, {"celsius": 400, "log10_per_second": {"r²SCAN+rVV10": 7.2, "HSE06-D3(BJ)": 6.8, "rev-vdW-DF2": 7.5, "RPBE": null, "ωB97M-V": 6.6}, "spread_in_decades": 0.9}]}]}, "notes": ["A separate search over sites and conformers found no product of this equation alone that lies more than 0.05 eV below this path's."], "states": {"about": "All of these are r²SCAN+rVV10's, unless a key names another method. An atom's number is its place in the cell, and a bonded neighbour is any atom within about 1.3 times the sum of the covalent radii, which at a saddle can be a mere contact. Energies count from the surface before the step, with any arriving gas far away. An imaginary wavenumber is from DFT's curvature along a direction that the optimiser's model gave, so its size is a lower limit. Stiff vibrations are the harmonic ones above 1300 cm⁻¹, of the atoms around the reacting bonds alone. A slab's gap and edges are those of the whole thin slab at its k-points, surface states and underside included, so they aren't the material's own. Where a molecule has no bound empty level, its LUMO is a state of its box. The dipole is the whole cell's, and is positive where its positive end is on top.", "in_order": [{"state": "the surface before the step", "is": "a minimum", "lengths_Å": {"Al153–O157": 1.72}, "bonded_neighbours_Å": {"Al153": "O157 1.72, O121 1.72, O132 1.73, O113 1.87", "O157": "C155 1.41, Al153 1.72"}, "bader_charges_e": {"Al153": 2.58, "O157": -1.42}, "gap_eV": {"r²SCAN+rVV10": 4.89, "HSE06-D3(BJ)": 5.65}, "band_edges_from_the_vacuum_eV": {"r²SCAN+rVV10": {"highest_filled": -5.74, "lowest_empty": -0.85}, "HSE06-D3(BJ)": {"highest_filled": -6.55, "lowest_empty": -0.9}}, "dipole_e_Å": 0.42}, {"state": "the arriving gas", "is": "a molecule of H₂O", "lengths_Å": {"O165–H166": 0.96}, "stiff_vibrations_per_cm": [1642, 3811, 3913], "bonded_neighbours_Å": {"O165": "H166 0.96, H167 0.96", "H166": "O165 0.96"}, "bader_charges_e": {"O165": -1.13, "H166": 0.57}, "homo_lumo_gap_eV": {"r²SCAN+rVV10": 7.22, "HSE06-D3(BJ)": 7.97}}, {"state": "the adsorbed complex", "is": "a minimum off the path, the lowest that was found with the gas whole, which may lie at another site", "energy_eV": -0.79, "lengths_Å": {"O165–H166": 0.98, "H167–O128": 1.87, "H166–O157": 1.91}, "bonded_neighbours_Å": {"O128": "H149 0.97, Al109 1.82, Al100 1.93", "O157": "C155 1.42, Al153 1.74", "O165": "H167 0.98, H166 0.98", "H166": "O165 0.98", "H167": "O165 0.98"}, "bader_charges_e": {"O128": -1.5, "O157": -1.41, "O165": -1.24, "H166": 0.61, "H167": 0.6, "sum over the atoms from the gas": -0.04}, "gap_eV": {"r²SCAN+rVV10": 5.21, "HSE06-D3(BJ)": 6.0}, "dipole_e_Å": 0.29}, {"state": "the path's start", "is": "a minimum", "energy_eV": -0.73, "lengths_Å": {"H166–O157": 1.64, "Al153–O165": 3.25, "O165–H166": 1.0, "Al153–O157": 1.75}}, {"state": "the saddle", "is": "a saddle", "energy_eV": 0.02, "lengths_Å": {"H166–O157": 1.11, "Al153–O165": 2.14, "O165–H166": 1.32, "Al153–O157": 1.87}, "angles_deg": {"O165–H166–O157": 138, "Al153–O157–H166": 84, "H166–O165–Al153": 69, "O157–Al153–O165": 69}, "imaginary_wavenumber_per_cm": 458, "bonded_neighbours_Å": {"Al153": "O132 1.74, O121 1.76, O113 1.87, O157 1.87, O165 2.14", "O157": "H166 1.11, C155 1.44, Al153 1.87", "O165": "H167 0.96, Al153 2.14", "H166": "O157 1.11"}, "bader_charges_e": {"Al153": 2.59, "O157": -1.32, "O165": -1.3, "H166": 0.63}, "gap_eV": {"r²SCAN+rVV10": 4.93, "HSE06-D3(BJ)": 5.66}, "dipole_e_Å": 0.66}, {"state": "the path's end", "is": "a minimum", "energy_eV": -0.06, "lengths_Å": {"H166–O157": 0.98, "Al153–O165": 1.91, "O165–H166": 1.77, "Al153–O157": 2.01}, "bonded_neighbours_Å": {"Al153": "O132 1.75, O121 1.78, O113 1.89, O165 1.91, O157 2.01", "O157": "H166 0.98, C155 1.45, Al153 2.01", "O165": "H167 0.96, Al153 1.91", "H166": "O157 0.98"}, "bader_charges_e": {"Al153": 2.59, "O157": -1.25, "O165": -1.36, "H166": 0.63}, "gap_eV": {"r²SCAN+rVV10": 4.79, "HSE06-D3(BJ)": 5.5}, "dipole_e_Å": 0.82}, {"state": "the surface after the step", "is": "a minimum", "lengths_Å": {"Al153–O165": 1.73}, "stiff_vibrations_per_cm": [3725, 3936], "bonded_neighbours_Å": {"Al153": "O121 1.72, O165 1.73, O132 1.73, O113 1.87", "O165": "H167 0.95, Al153 1.73"}, "bader_charges_e": {"Al153": 2.58, "O165": -1.44}, "gap_eV": {"r²SCAN+rVV10": 5.17, "HSE06-D3(BJ)": 5.94}, "band_edges_from_the_vacuum_eV": {"r²SCAN+rVV10": {"highest_filled": -5.97, "lowest_empty": -0.79}, "HSE06-D3(BJ)": {"highest_filled": -6.77, "lowest_empty": -0.83}}, "dipole_e_Å": 0.49}, {"state": "the leaving gas", "is": "a molecule of C₃H₈O", "lengths_Å": {"H166–O157": 0.96}, "bonded_neighbours_Å": {"O157": "H166 0.96, C155 1.43", "H166": "O157 0.96"}, "bader_charges_e": {"O157": -1.11, "H166": 0.55}, "homo_lumo_gap_eV": {"r²SCAN+rVV10": 6.31, "HSE06-D3(BJ)": 6.9}}]}, "structures": {"about": "Positions in Å of the reacting groups and the atoms that hold them, with the vacuum along +z. The slab is periodic in its plane, so two bonded atoms may be printed a cell apart. The minima and saddles are r²SCAN+rVV10's.", "the path's start": "O113 2.41 2.07 12.73; O121 0.66 4.26 12.57; O132 -0.39 1.57 12.59; Al153 0.73 2.69 13.26; C154 1.75 3.36 17.10; C155 1.16 3.81 15.77; C156 -0.07 4.68 15.96; O157 0.82 2.66 15.01; H158 2.03 4.22 17.72; H159 2.65 2.76 16.94; H160 1.02 2.77 17.65; H161 1.92 4.39 15.23; H162 -0.46 5.00 15.00; H163 -0.85 4.11 16.48; H164 0.17 5.57 16.56; O165 2.15 0.44 15.13; H166 1.60 1.25 15.33; H167 2.40 0.04 15.97", "the saddle": "O113 2.44 2.11 12.74; O121 0.68 4.19 12.56; O132 -0.40 1.59 12.59; Al153 0.76 2.63 13.37; C154 2.05 4.25 16.90; C155 1.35 4.54 15.59; C156 0.27 5.60 15.72; O157 0.73 3.33 15.11; H158 2.53 5.15 17.28; H159 2.81 3.48 16.77; H160 1.32 3.90 17.65; H161 2.09 4.85 14.84; H162 -0.26 5.72 14.77; H163 -0.46 5.30 16.48; H164 0.70 6.56 16.01; O165 1.21 1.13 14.83; H166 1.08 2.31 15.39; H167 0.42 0.64 15.07", "the path's end": "O113 2.46 2.11 12.73; O121 0.68 4.17 12.58; O132 -0.41 1.61 12.58; Al153 0.77 2.59 13.41; C154 2.17 4.60 16.82; C155 1.43 4.82 15.52; C156 0.39 5.92 15.60; O157 0.74 3.58 15.16; H158 2.69 5.52 17.10; H159 2.92 3.81 16.72; H160 1.48 4.34 17.62; H161 2.14 5.00 14.71; H162 -0.21 5.93 14.69; H163 -0.26 5.76 16.46; H164 0.88 6.89 15.71; O165 1.13 1.27 14.74; H166 1.07 2.80 15.65; H167 0.34 0.79 15.00"}, "run_times": ["search for the lowest product with the learned potential PET-MAD and D3(BJ), 3 runs (167 to 174 atoms): 587 to 775 s each on 16 vCPUs (AMD EPYC).", "first guesses at the step's saddles with the learned potential PET-MAD and D3(BJ), 3 runs (167 to 174 atoms): 502 to 691 s each on 16 vCPUs (AMD EPYC).", "relaxations with a learned potential, and not DFT, 4 runs (155 to 169 atoms): 13 to 53 s each on one shared H100.", "checks of the proposed structures with the learned potential PET-MAD and D3(BJ), 4 runs (167 to 174 atoms): 67 to 276 s each on 8 vCPUs (AMD EPYC).", "r²SCAN+rVV10 relaxation in our DFT code, with the learned potential PET-MAD choosing the steps, 24 runs (154 to 169 atoms): 34 to 400 s each on 16 vCPUs (AMD EPYC, Intel Xeon).", "r²SCAN+rVV10 single point in our DFT code, with a search for lower electronic states, 27 runs (154 to 169 atoms): 43 to 224 s each on 16 vCPUs (AMD EPYC, Intel Xeon, Intel Xeon 6975P-C).", "r²SCAN+rVV10 relaxation of a molecule in our DFT code, with the learned potential PET-MAD choosing the steps, 4 runs (3 to 20 atoms): 12 to 46 s each on 8 vCPUs (AMD EPYC).", "r²SCAN+rVV10 single point of a molecule in our DFT code, with a search for lower electronic states, 4 runs (3 to 20 atoms): 15 to 35 s each on 8 vCPUs (AMD EPYC).", "relaxations with the learned potential PET-MAD and D3(BJ), 3 runs (155 to 169 atoms): 86 to 317 s each on 16 vCPUs (AMD EPYC, Intel Xeon).", "search for the step's paths with the learned potential PET-MAD and D3(BJ) (167 atoms): 9,771 s on 16 vCPUs (AMD EPYC).", "searches for saddles and their ends with a learned potential, and not DFT, 3 runs (167 atoms): 48 to 451 s each on one shared H100.", "turning groups about their bonds, with no energies: 3 s on 4 vCPUs (AMD EPYC).", "r²SCAN+rVV10 search for saddles and their ends in our DFT code, with the learned potential PET-MAD choosing the steps (167 atoms): 2,032 s on 16 vCPUs (Intel Xeon).", "rev-vdW-DF2 single point of a molecule in our DFT code, with a search for lower electronic states, 2 runs (3 to 12 atoms): 11 to 18 s each on 8 vCPUs (AMD EPYC).", "RPBE single point of a molecule in our DFT code, with a search for lower electronic states, 2 runs (3 to 12 atoms): 6 to 9 s each on 8 vCPUs (AMD EPYC).", "HSE06-D3(BJ) single point of a molecule in our DFT code, with a search for lower electronic states, 2 runs (3 to 12 atoms): 12 to 23 s each on 8 vCPUs (AMD EPYC).", "ωB97M-V single point of a molecule in our DFT code, with a search for lower electronic states, 2 runs (3 to 12 atoms): 34 to 53 s each on 8 vCPUs (AMD EPYC).", "rev-vdW-DF2 single point in our DFT code, with a search for lower electronic states (164 atoms): 104 s on 16 vCPUs (Intel Xeon).", "RPBE single point in our DFT code, with a search for lower electronic states (164 atoms): 132 s on 16 vCPUs (Intel Xeon).", "HSE06-D3(BJ) single point in our DFT code, with a search for lower electronic states (164 atoms): 19 s on one H100.", "ωB97M-V single point in our DFT code, with a search for lower electronic states (164 atoms): 27 s on one H100.", "rev-vdW-DF2 single points on 4 structures in our DFT code, with a search for lower electronic states (167 atoms): 309 s on 16 vCPUs (Intel Xeon).", "RPBE single points on 4 structures in our DFT code, with a search for lower electronic states (167 atoms): 244 s on 16 vCPUs (Intel Xeon).", "HSE06-D3(BJ) single points on 4 structures in our DFT code, with a search for lower electronic states (167 atoms): 68 s on one H100.", "ωB97M-V single points on 4 structures in our DFT code, with a search for lower electronic states (167 atoms): 89 s on one H100.", "r²SCAN+rVV10 force constants by finite differences in our DFT code, 5 runs (155 to 167 atoms): 823 to 1,460 s each on 16 vCPUs (AMD EPYC, Intel Xeon).", "r²SCAN+rVV10 force constants by finite differences in our DFT code, 2 runs (3 to 12 atoms): 35 to 203 s each on 8 vCPUs (AMD EPYC)."]}